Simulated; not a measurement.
{"formula": "Cu3Pd3Se8", "space_group": "R-3m", "property": "plasma frequency and Fermi velocity", "method": {"name": "r²SCAN", "program": "The DFT code and BoltzTraP2 26.3.1", "known_error": "In our tests on 28 metals, its plasma frequencies missed the measured ones by 13% in the median and were mostly too high, most of all in the magnets Fe and FeSn, at 1.7 and 2.6 times the measured."}, "notes": ["BoltzTraP2 interpolated the bands from 580 irreducible k-points. The sums over the Fermi surface are at 300 K, without spin–orbit coupling. The plasma frequency is Drude's, unscreened. All electrons are taken to have one mean free path λ, which isn't calculated. Correlations that make electrons heavier are left out."], "values": {"plasma_frequency_eV": 2.67, "rms_fermi_velocity_1e5_m_per_s": 2.96, "resistivity_times_mean_free_path_1e-16_ohm_m2": 23.6, "lowest_plasma_frequency_eV": 2.63, "highest_plasma_frequency_eV": 2.68, "resistivity_times_mean_free_path_along_best_axis_1e-16_ohm_m2": 23.6, "resistivity_times_mean_free_path_along_worst_axis_1e-16_ohm_m2": 23.6}, "structure": {"cell": {"a": 7.404, "c": 17.799}, "sites": [["Cu", "3a", 0, 0, 0], ["Cu", "6c", 0, 0, 0.3813], ["Pd", "9d", 0.5, 0, 0.5], ["Se", "6c", 0, 0, 0.2432], ["Se", "18h", 0.1552, 0.8448, 0.0853]], "relaxed_in": "r²SCAN", "starting_structure": "a calculated one from the Alexandria database"}, "ground_state": {"method": "r²SCAN", "program": "dft", "energy_above_hull_meV_per_atom": 24, "magnetic_order": "none"}, "notes_on_the_results": {"notes": ["The plasma frequency is 2.68 eV in the ab plane and 2.63 along c, with a root mean square of 2.67. On their own k-mesh, these sums have 0.62 states per eV and atom at the Fermi level."]}, "run_times": {"this_property": ["r²SCAN single point with band energies, 7 runs (14 atoms, 196 k-points): from 11 s (bands at 44 k-points) to 67 s (bands at 580 k-points) on 16 vCPUs (AMD EPYC), summing to 4.0 min.", "BoltzTraP2, band interpolation and Boltzmann transport, 4 runs (14 atoms, 8 bands): from 4 s (44 irreducible k-points) to 6 s (580 irreducible k-points) on 4 vCPUs (AMD EPYC), summing to 18 s.", "Together these used 65 vCPU-minutes."]}}